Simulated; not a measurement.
{"molecule": "SiCl2(NHtBu)", "what": "The cross section and rate for the ionisation of (tert-butylamido)dichlorosilicon by electrons, with its polarisability, in the gas", "formula": "C4H10Cl2NSi", "ligands": {"NHtBu": "tert-butylamido"}, "about": "Each species is calculated as one molecule in vacuum, in its lowest form found. Molecules are chosen to fill series, and some have never been made.", "series": ["The ions of MCl2(NHtBu), in the gas", "The ions of Si(NHtBu)X2, in the gas", "The ions of SiCl2X, in the gas", "The ions of SiClₙ(NHtBu), in the gas"], "method": {"structure": "The lowest form found of the neutral, a doublet, from starts that the learned potential OrbMol-v2 proposed. It was relaxed in ωB97X-D3(BJ), in PySCF.", "cross_section": "The binary-encounter-Bethe (BEB) model of Kim and Rudd (Phys. Rev. A 50, 3954), a formula with no fitted constant, on the binding and kinetic energies of Hartree–Fock orbitals from PySCF 2.15.1. Those are in def2-TZVP. The level with the largest share (94%) of the orbital that ωB97X-D3(BJ)'s ion lacks is moved to ωB97M-V's vertical ionisation energy, as is any that lies above that, and the others keep Hartree–Fock's energies, which are often too deep. The rates depend strongly on those levels, so they're rougher than the peak. It's the total over all the ions that a collision gives, but leaves out excitation followed by autoionisation. Orbitals of like energies are listed together. Atoms beyond Ne have that basis uncontracted, and SBKJC core potentials, after Huo and Kim (Chem. Phys. Lett. 319, 576). Ionisation from those cores is left out.", "on_G₀W₀'s_levels": "The same sum, on ωB97X-D3(BJ)'s orbitals in that basis, with their binding energies from PySCF's G₀W₀ (density-fitted, by analytic continuation), and with no level moved. Each estimates a band of the photoelectron spectrum, without spin–orbit coupling, though beyond about 20 eV a real band often breaks up into satellites. Levels that DFT puts deeper than 40 eV only keep DFT's energies, and are marked so. A level's make-up is Löwdin's, in the free atoms' orbitals. Each spin has levels of its own, which only roughly stand for the ion's multiplets.", "dipole_and_polarisability": "ωB97M-V without its VV10 term, in PySCF, with all electrons in x2c-TZVPPall and diffuse functions. The polarisability is the electronic part alone, from the dipole in small static fields."}, "checks_against_measurements": ["On 13 measured peak cross sections of main-group molecules (etchants, CO2 and halides of Si, Ga, Ge and Sn), BEB on Hartree–Fock's levels is off by a mean of 1.54 Å² (20.6%), and it misses the limits that were set beforehand (20% in values, 50% in their differences, and 85% of those with the right sign). Its mean signed error is -9.8%, and its largest is 3.71 Å². Its differences between related molecules are 38% off, and 10 of the 11 that are clearly not zero have the right sign. On those 13, BEB on G₀W₀'s levels is off by 22.7%, and misses the limits too. On 7 more (alcohols, oxides of nitrogen and C2H2), which are too few to judge, the two are off by 12.5% and 20.6%, or 16.1% and 19.5% with a rough value for SiMe4.", "The rates, and the cross sections away from the peak, aren't checked.", "On 240 measured photoelectron bands up to 20 eV, of 50 small closed-shell molecules with no metal (matched in order), G₀W₀ is off by a mean of 0.24 eV (1.6%) and at most 1.0 eV, which passes the limit of 3% that was set beforehand. On 58 measured first bands of closed shells, many with heavy atoms, G₀W₀ is off by a mean of 0.15 eV (1.3%) and at most 0.5 eV, which passes the limit of 3% that was set beforehand. Radicals' aren't checked.", "On 16 measured polarisabilities (of hydrides, halides, three metallocenes and OsO4), ωB97M-V is off by a mean of 0.31 Å³ (3.6%), which passes the limit of 6% that was set beforehand, as do its trends. It had no case like this one, so this counts as unchecked."], "vertical_ionisation_energy_eV": {"ωB97M-V": 7.86, "PBE0-D3(BJ)": 7.97, "r²SCAN-D4": 7.92, "B2GP-PLYP-D3(BJ)": 7.91, "CCSD(T)": 7.92}, "Hartree–Fock_orbitals_[binding_eV,kinetic_eV,electrons]": [[9.2, 25.7, 1, "moved to the ionisation energy"], [10.7, 40.5, 1], [11.2, 37.8, 1], [12.3, 25.1, 2], [12.7, 25.1, 2], [12.8, 29.7, 2], [13.2, 28.0, 2], [13.4, 30.4, 2], [13.6, 29.2, 1], [14.0, 23.7, 1], [14.3, 29.1, 4], [14.6, 25.2, 1], [14.8, 29.3, 2], [14.9, 23.8, 1], [15.2, 26.6, 2], [15.8, 27.0, 2], [16.5, 24.3, 1], [16.9, 26.1, 3], [17.8, 28.7, 2], [19.0, 28.5, 1], [19.5, 26.8, 1], [21.2, 36.0, 2], [25.7, 34.6, 4], [28.5, 39.5, 2], [29.5, 14.9, 2], [30.2, 14.8, 2], [32.9, 43.2, 2], [305.9, 435.9, 8], [423.3, 601.8, 2]], "BEB_cross_section_Å²": {"8 eV": 0.0178, "10 eV": 0.293, "12 eV": 0.645, "15 eV": 2.27, "20 eV": 7.0, "30 eV": 14.0, "50 eV": 19.9, "70 eV": 21.1, "100 eV": 20.5, "200 eV": 16.1, "500 eV": 9.36, "1000 eV": 5.65}, "its_peak": {"eV": 74, "Å²": 21.1}, "BEB_rate_coefficient_for_Maxwellian_electrons_m³_per_s": {"kT = 2 eV": {"value": 4.9e-16, "with_the_methods'_highest_and_lowest_ionisation_energies": [4.7e-16, 4.9e-16]}, "kT = 3 eV": {"value": 3.7e-15, "with_the_methods'_highest_and_lowest_ionisation_energies": [3.7e-15, 3.7e-15]}, "kT = 5 eV": {"value": 2.5e-14, "with_the_methods'_highest_and_lowest_ionisation_energies": [2.5e-14, 2.5e-14]}, "kT = 10 eV": {"value": 1.4e-13, "with_the_methods'_highest_and_lowest_ionisation_energies": [1.4e-13, 1.4e-13]}}, "on_G₀W₀'s_levels": {"G₀W₀_levels_[binding_eV,kinetic_eV,electrons,make-up]": [[8.3, 25.8, 1, "29% Si 3p, 24% Cl 3p"], [9.7, 40.9, 1, "64% N 2p"], [10.1, 39.2, 1, "53% N 2p"], [11.6, 25.5, 2, "93% Cl 3p"], [11.9, 25.2, 2, "88% Cl 3p"], [12.0, 30.3, 2, "58% Cl 3p, 24% C 2p"], [12.4, 29.7, 1, "41% Cl 3p, 38% C 2p"], [12.5, 31.2, 3, "50% C 2p, 25% Cl 3p"], [12.7, 26.1, 1, "47% Cl 3p, 26% C 2p"], [13.0, 23.5, 1, "52% Cl 3p"], [13.4, 29.7, 4, "42% C 2p, 28% H 1s"], [13.9, 24.5, 2, "62% Cl 3p"], [13.9, 30.1, 2, "47% C 2p, 34% H 1s"], [14.3, 26.9, 2, "52% C 2p, 30% H 1s"], [14.8, 27.7, 2, "41% C 2p, 23% H 1s"], [15.6, 26.2, 4, "51% C 2p"], [16.5, 29.4, 2, "52% C 2p"], [17.6, 27.7, 2, "40% N 2p"], [19.1, 36.5, 2, "25% N 2p, 22% H 1s"], [22.8, 35.3, 4, "46% C 2s, 32% H 1s"], [24.7, 40.6, 2, "36% C 2s"], [24.9, 15.0, 2, "85% Cl 3s"], [25.6, 15.1, 2, "74% Cl 3s"], [28.1, 43.2, 2, "39% N 2s, 26% C 2s"], [280.0, 435.5, 8, "99% C 1s", "DFT's"], [392.2, 601.3, 2, "100% N 1s", "DFT's"]], "BEB_cross_section_Å²": {"10 eV": 0.22, "12 eV": 0.74, "15 eV": 3.23, "20 eV": 8.78, "30 eV": 16.6, "50 eV": 22.7, "70 eV": 23.8, "100 eV": 22.9, "200 eV": 17.8, "500 eV": 10.3, "1000 eV": 6.18}, "its_peak": {"eV": 70, "Å²": 23.8}, "BEB_rate_coefficient_for_Maxwellian_electrons_m³_per_s": {"kT = 2 eV": 5.7e-16, "kT = 3 eV": 4.6e-15, "kT = 5 eV": 3.1e-14, "kT = 10 eV": 1.7e-13}, "agreement": "Its first level, at 8.31 eV, is 6% above ωB97M-V's vertical ionisation energy. Its peak is 13% above that on Hartree–Fock's levels, and its rate at kT = 3 eV is 24% above theirs."}, "in_ωB97M-V": {"dipole_moment_D": 3.1, "mean_polarisability_Å³": 17.1}, "atoms_in_ωB97X-D3(BJ)_Å": "Si 0.000 0.000 0.000; Cl 0.785 1.182 -1.513; Cl 0.634 0.766 1.803; C -2.010 -1.259 -1.971; C -2.671 -0.306 -0.969; C -3.137 0.971 -1.685; C -3.858 -1.003 -0.296; N -1.692 0.050 0.073; H -1.659 -2.173 -1.467; H -2.731 -1.549 -2.751; H -1.154 -0.782 -2.474; H -3.883 0.738 -2.461; H -3.595 1.670 -0.967; H -2.283 1.478 -2.158; H -4.625 -1.272 -1.039; H -3.529 -1.919 0.217; H -4.329 -0.339 0.448; H -2.100 0.407 0.926", "run_times": ["ωB97X-D3(BJ) relaxations of a neutral species, with its vibrations, and its single points in four functionals and with spin–orbit coupling, and its ions at that structure, its Hartree–Fock orbitals and its dipole in small fields, in PySCF (18 atoms): 1,457 s on 8 vCPUs (AMD EPYC).", "ωB97X-D3(BJ) single points of a neutral and its cation, with the neutral's Hartree–Fock orbitals and G0W0 levels, in PySCF (18 atoms): 259 s on 8 vCPUs (AMD EPYC)."]}